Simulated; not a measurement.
{"formula": "TaNbGe", "space_group": "Fmmm", "property": "plasma frequency and Fermi velocity", "method": {"name": "r²SCAN", "program": "The DFT code and BoltzTraP2 26.3.1", "known_error": "In our tests on 28 metals, its plasma frequencies missed the measured ones by 13% in the median and were mostly too high, most of all in the magnets Fe and FeSn, at 1.7 and 2.6 times the measured."}, "notes": ["BoltzTraP2 interpolated the bands from 2178 irreducible k-points. The sums over the Fermi surface are at 300 K, without spin–orbit coupling. The plasma frequency is Drude's, unscreened. All electrons are taken to have one mean free path λ, which isn't calculated. Correlations that make electrons heavier are left out."], "caution": "The crystal's structure or ground state is in some doubt; see the notes after the results.", "values": {"plasma_frequency_eV": 3.42, "rms_fermi_velocity_1e5_m_per_s": 3.42, "resistivity_times_mean_free_path_1e-16_ohm_m2": 15.8, "lowest_plasma_frequency_eV": 3.01, "highest_plasma_frequency_eV": 3.92, "resistivity_times_mean_free_path_along_best_axis_1e-16_ohm_m2": 12.1, "resistivity_times_mean_free_path_along_worst_axis_1e-16_ohm_m2": 19.6}, "structure": {"cell": {"a": 5.277, "b": 8.75, "c": 8.776}, "sites": [["Ta", "8i", 0, 0, 0.16], ["Nb", "8h", 0, 0.3397, 0], ["Ge", "8f", 0.25, 0.25, 0.25]], "relaxed_in": "r²SCAN", "starting_structure": "a calculated one from the Alexandria database"}, "ground_state": {"method": "r²SCAN", "program": "dft", "energy_above_hull_meV_per_atom": 90, "magnetic_order": "none"}, "notes_on_the_results": {"notes": ["The plasma frequency is 3.92 eV along a, 3.27 along c and 3.01 along b, with a root mean square of 3.42. On their own k-mesh, these sums have 0.65 states per eV and atom at the Fermi level.", "The resistivity times λ is 12.1 × 10⁻¹⁶ Ω m² along a, 17.8 along c and 19.6 along b, with a harmonic mean of 15.8.", "The remaining notes are on the crystal's structure and ground state.", "The crystal lies 90 meV per atom above another structure of this formula, one built by analogy with a form of NbPtGe, in space group Pnma."]}, "run_times": {"this_property": ["r²SCAN single point with band energies (6 atoms, 8×8×8 k-mesh, bands at 125 k-points): 32 s on 4 vCPUs (Intel Xeon).", "r²SCAN single point with band energies, 6 runs (6 atoms, 8×8×8 k-mesh): from 4 s to 19 s (both of those: bands at 320 k-points) on 16 vCPUs, summing to 71 s.", "BoltzTraP2, band interpolation and Boltzmann transport, 4 runs (6 atoms, 6 bands): from 6 s (125 irreducible k-points) to 24 s (2,178 irreducible k-points) on 4 vCPUs (AMD EPYC), summing to 46 s.", "Together these used 24 vCPU-minutes."]}}